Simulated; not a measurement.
{"material": "Na3Hg2", "space_group": "P4_2/mnm (136)", "method": "Plane-wave PAW DFT in our DFT code, on a perfect, fully ordered crystal, which may really be disordered, or stable only at another pressure or temperature. The main method, r²SCAN, relaxed it at 0 K within its space group, and searched its primitive cell for a lower electronic or magnetic state. Its Fermi surface is in r²SCAN, PBEsol, LAK (the meta-GGA of Lebeda, Aschebrock and Kümmel), HSE06 and r²SCAN with spin–orbit coupling, all from that structure and any moments, with no further search. Spin–orbit coupling is left out unless it's named. The interpolated bands were cut into sheets at a row of energies, for a thermal mean at 295 K, and Chambers's formula was summed over the electrons' semiclassical orbits on them, without magnetic breakdown. Except in any section on phonons, the scattering isn't calculated. Every state is assumed to have either the same mean free path λ or the same relaxation time, whose size then cancels from the weak-field Hall coefficient. In r²SCAN, PBEsol, LAK, HSE06 and r²SCAN with spin–orbit coupling the sheets are the program's coarser ones, since the run with the usual ones failed. The Hall tensors for assumed scattering in r²SCAN, PBEsol, LAK, HSE06 and r²SCAN with spin–orbit coupling, at 295 K, and any bands' parts of them, come instead from further runs, in which our own code summed the weak-field limit of Chambers's formula over the sheets' triangles, with no orbits. Those sheets were cut at the usual accuracy, though in PBEsol, LAK, HSE06 and r²SCAN with spin–orbit coupling without the program's optional refinement.", "definitions": "The Hall tensor R is that of E = (R B) × J, and is negative for electrons. Its mean is a third of its trace. The Hall density is 1/|eR|, from that mean, and counts the carriers only for a single round pocket. ρλ is the resistivity times an equal path, and its mean is that of the mean conductivity. The Hall mobility is the size of the mean R over the mean resistivity, so in an anisotropic metal it mixes directions. It's left out where the anisotropy is extreme, or puts it above the mobility for every choice of axes. The ballistic conductance is per area of the named plane. x lies along a, y in the plane of a and b, and z at right angles to both.", "tests": "Our tests, as shares of a Hall tensor's largest component (or of 0.5e-10 m³/C, if that is more), for assumed scattering: in the main method, finer meshes and sheets moved about 4,000 metals' tensors at 0 K by a median 0.3%, about one in 100 by over 10%, and the worst by 56%. Our own sum over the triangles stands in for the orbits where the usual sheets failed, where ρλ differs over tenfold between directions, or where the tensors at 0 and 295 K lie very far apart. In PBEsol, VASP with BoltzTraP2 repeated 131 cells of up to 8 atoms within a median 2.5% for equal paths and 5% for equal times, though a tenth were over about 20% off, and the worst 73%. The finer settings moved the mean transverse magnetoresistance at 100 T nm by a median 0.3% of itself and up to 20%, where it's over 0.001%. HSE06's k-mesh is twice as coarse as the others', and neither it nor the phonons' meshes were tested.", "lab_check": "Our Hall coefficients missed their lab check, which was fixed beforehand for equal paths. In 15 nonmagnetic compounds at room temperature, two of them silicides and none an aluminide, the main method's differed from the measured ones by a median 59%, with one sign wrong, and 5 of 14 elements' signs were wrong too. For equal times the compounds' differed by 57%, with no sign wrong. With the phonons' own scattering they differed by 39%, with no sign wrong, in the 14 that gave a value. Most of the measurements are of films or were read off figures, and three doubtful ones were left out. Other studies of three of our worst misses, which we looked for only afterwards, differ from those used by up to tenfold and lie nearer to ours, so these figures may overstate our errors up to twofold.", "series": ["The Hg–Na system: Hall coefficients"], "doubts": ["Some of these results are doubtful; see the notes after them."], "with_the_phonons'_scattering": "Its phonons weren't calculated, so its stability is unchecked too.", "Hall_coefficient_at_295_K_for_assumed_scattering_1e-10_m3_C": {"r²SCAN": {"equal_mean_free_paths": {"field along a": 0.967, "field along c": -16.2, "mean": -4.76}, "equal_relaxation_times": {"field along a": 0.193, "field along c": -12.3, "mean": -3.98}}, "PBEsol": {"equal_mean_free_paths": {"field along a": 1.44, "field along c": -14.5, "mean": -3.86}, "equal_relaxation_times": {"field along a": 0.563, "field along c": -10.7, "mean": -3.2}}, "LAK": {"equal_mean_free_paths": {"field along a": 0.315, "field along c": -10.5, "mean": -3.28}, "equal_relaxation_times": {"field along a": -0.031, "field along c": -8.58, "mean": -2.88}}, "HSE06": {"equal_mean_free_paths": {"field along a": 1.61, "field along c": -16.9, "mean": -4.56}, "equal_relaxation_times": {"field along a": 0.494, "field along c": -12.8, "mean": -3.94}}, "r²SCAN with spin–orbit coupling": {"equal_mean_free_paths": {"field along a": 2.49, "field along c": -17.2, "mean": -4.07}, "equal_relaxation_times": {"field along a": 3.41, "field along c": -14.3, "mean": -2.49}}}, "its_mean_for_equal_paths": {"sign": "All 5 methods with a value have it negative, though they share that assumption.", "range_across_methods_1e-10_m3_C": 1.48, "as_percent_of_their_mean_size": 36.0}, "from_that_mean": {"r²SCAN": {"sign": "as of electrons", "Hall_density_1e22_per_cm3": 1.31, "Hall_density_per_atom": 0.36, "Hall_mobility_for_each_nm_of_path_cm2_V_s": 1.82}, "PBEsol": {"sign": "as of electrons", "Hall_density_1e22_per_cm3": 1.62, "Hall_density_per_atom": 0.444, "Hall_mobility_for_each_nm_of_path_cm2_V_s": 1.48}, "LAK": {"sign": "as of electrons", "Hall_density_1e22_per_cm3": 1.9, "Hall_density_per_atom": 0.523, "Hall_mobility_for_each_nm_of_path_cm2_V_s": 1.28}, "HSE06": {"sign": "as of electrons", "Hall_density_1e22_per_cm3": 1.37, "Hall_density_per_atom": 0.376, "Hall_mobility_for_each_nm_of_path_cm2_V_s": 1.73}, "r²SCAN with spin–orbit coupling": {"sign": "as of electrons", "Hall_density_1e22_per_cm3": 1.53, "Hall_density_per_atom": 0.421, "Hall_mobility_for_each_nm_of_path_cm2_V_s": 1.3}}, "by_band_in_r²SCAN_for_equal_paths": {"about": "The bands near the Fermi level, upwards in energy, but for those with next to no part. Two that a screw axis sticks together on a face of the zone count as one.", "bands": [{"percent_of_the_conductivity": 0.0, "part_of_the_mean_Hall_coefficient_1e-10_m3_C": 0.023}, {"percent_of_the_conductivity": 43.3, "part_of_the_mean_Hall_coefficient_1e-10_m3_C": 7.27}, {"percent_of_the_conductivity": 56.6, "part_of_the_mean_Hall_coefficient_1e-10_m3_C": -12.1}]}, "magnetoresistance": {"about": "The rise of the resistivity in a field, in % and to no finer than 0.001, for equal paths. It depends only on the field times the path. A mean is over fields and currents along x, y and z. These values have no lab check.", "transverse_mean": {"r²SCAN": {"100 T nm": 5.7, "1000 T nm": 95.0}, "PBEsol": {"100 T nm": 5.9, "1000 T nm": 98.0}, "LAK": {"100 T nm": 5.5, "1000 T nm": 95.0}, "HSE06": {"100 T nm": 5.8, "1000 T nm": 96.0}, "r²SCAN with spin–orbit coupling": {"100 T nm": 4.4, "1000 T nm": 84.0}}, "longitudinal_mean": {"r²SCAN": {"100 T nm": 3.2, "1000 T nm": 34.0}, "PBEsol": {"100 T nm": 3.4, "1000 T nm": 36.0}, "LAK": {"100 T nm": 3.0, "1000 T nm": 35.0}, "HSE06": {"100 T nm": 3.3, "1000 T nm": 34.0}, "r²SCAN with spin–orbit coupling": {"100 T nm": 2.2, "1000 T nm": 28.0}}, "in_r²SCAN_at_100_T_nm": {"field along x": {"current along x": 4.0, "current along y": 7.0, "current along z": 6.6}, "field along y": {"current along x": 7.0, "current along y": 4.0, "current along z": 6.6}, "field along z": {"current along x": 3.6, "current along y": 3.6, "current along z": 1.7}}}, "Fermi_surface": {"r²SCAN": {"rho_lambda_1e-16_ohm_m2": {"along a": 35.1, "along c": 17.4, "mean": 26.2}, "mean_speed_1e5_m_s": 6.16, "ballistic_conductance_1e15_S_m2": {"(001)": 0.357, "(100)": 0.222, "(110)": 0.226, "(101)": 0.325, "(111)": 0.304}}, "PBEsol": {"rho_lambda_1e-16_ohm_m2": {"along a": 35.2, "along c": 17.2, "mean": 26.1}, "mean_speed_1e5_m_s": 6.12, "ballistic_conductance_1e15_S_m2": {"(001)": 0.361, "(100)": 0.222, "(110)": 0.226, "(101)": 0.325, "(111)": 0.304}}, "LAK": {"rho_lambda_1e-16_ohm_m2": {"along a": 32.3, "along c": 18.0, "mean": 25.6}, "mean_speed_1e5_m_s": 6.15, "ballistic_conductance_1e15_S_m2": {"(001)": 0.349, "(100)": 0.239, "(110)": 0.24, "(101)": 0.328, "(111)": 0.308}}, "HSE06": {"rho_lambda_1e-16_ohm_m2": {"along a": 36.2, "along c": 17.2, "mean": 26.4}, "mean_speed_1e5_m_s": 7.02, "ballistic_conductance_1e15_S_m2": {"(001)": 0.36, "(100)": 0.216, "(110)": 0.221, "(101)": 0.324, "(111)": 0.302}}, "r²SCAN with spin–orbit coupling": {"rho_lambda_1e-16_ohm_m2": {"along a": 40.5, "along c": 21.7, "mean": 31.4}, "mean_speed_1e5_m_s": 5.25, "ballistic_conductance_1e15_S_m2": {"(001)": 0.293, "(100)": 0.19, "(110)": 0.198, "(101)": 0.266, "(111)": 0.252}}}, "at_0_K": {"Hall_coefficient_1e-10_m3_C": {"r²SCAN": {"equal_mean_free_paths": {"field along a": 0.68, "field along c": -21.6, "mean": -6.76}, "equal_relaxation_times": {"field along a": 0.171, "field along c": -13.8, "mean": -4.48}}}, "largest_change_of_a_component_with_finer_meshes_and_sheets_in_r²SCAN": {"equal_mean_free_paths": {"1e-10_m3_C": 0.01, "percent_of_the_largest_component": 0.0}, "equal_relaxation_times": {"1e-10_m3_C": 0.027, "percent_of_the_largest_component": 0.2}}}, "copper_calculated_likewise": {"Hall_coefficient_at_295_K_1e-10_m3_C": {"with_the_phonons'_scattering": {"r²SCAN": -0.399, "PBEsol": -0.389, "RPBE": -0.477}, "equal_mean_free_paths": {"r²SCAN": -0.357, "PBEsol": -0.358, "LAK": -0.35, "HSE06": -0.375}, "equal_relaxation_times": {"r²SCAN": -0.452, "PBEsol": -0.453, "LAK": -0.444, "HSE06": -0.472}}, "transverse_magnetoresistance_at_100_T_nm_percent": {"r²SCAN": 0.027, "PBEsol": 0.027, "LAK": 0.027, "HSE06": 0.028}}, "structure_in_r²SCAN": {"conventional_cell": {"lengths_A": [8.4486, 8.4486, 7.6998], "angles_deg": [90.0, 90.0, 90.0]}, "primitive_vectors_A": [[8.4486, 0.0, 0.0], [0.0, 8.4486, 0.0], [0.0, 0.0, 7.6998]], "fractional_sites": [["Na", 0.0, 0.5, 0.25], ["Na", 0.0, 0.5, 0.75], ["Na", 0.5, 0.0, 0.25], ["Na", 0.5, 0.0, 0.75], ["Na", 0.1411, 0.1411, 0.0], ["Na", 0.8589, 0.8589, 0.0], ["Na", 0.3589, 0.6411, 0.5], ["Na", 0.6411, 0.3589, 0.5], ["Na", 0.295, 0.705, 0.0], ["Na", 0.705, 0.295, 0.0], ["Na", 0.795, 0.795, 0.5], ["Na", 0.205, 0.205, 0.5], ["Hg", 0.3741, 0.3741, 0.1915], ["Hg", 0.6259, 0.6259, 0.1915], ["Hg", 0.1259, 0.8741, 0.6915], ["Hg", 0.8741, 0.1259, 0.6915], ["Hg", 0.1259, 0.8741, 0.3085], ["Hg", 0.8741, 0.1259, 0.3085], ["Hg", 0.3741, 0.3741, 0.8085], ["Hg", 0.6259, 0.6259, 0.8085]]}, "notes_on_the_results": {"doubts": ["In HSE06 the program warned of a possible lower state, with a gap or unpaired spins, though true metals can get that warning too. None was searched for.", "In r²SCAN its bands' parts of the mean Hall coefficient for equal paths nearly cancel, so unequal scattering could change even its sign.", "In r²SCAN its ρλ differs 2-fold between directions, so a polycrystal's Hall coefficient can lie far from this mean."]}, "run_times": ["r²SCAN relaxation of the crystal, with a search for lower electronic states, in our DFT code (20 atoms): 553 s on 16 vCPUs (Intel Xeon).", "r²SCAN Fermi sheets at 295 K, with their orbits in a magnetic field, in our DFT code, in which at least one calculation stopped for want of memory: 305 s on 16 vCPUs (Intel Xeon).", "r²SCAN Fermi sheets at 295 K, with their orbits in a magnetic field, in our DFT code (20 atoms): 61 s on 16 vCPUs (AMD EPYC).", "r²SCAN Fermi sheets at 0 K, with their orbits in a magnetic field, in our DFT code, 2 runs (20 atoms): 35 to 81 s each on 16 vCPUs (AMD EPYC).", "PBEsol Fermi sheets at 295 K, with their orbits in a magnetic field, in our DFT code, in which at least one calculation stopped for want of memory: 62 s on 16 vCPUs (AMD EPYC).", "PBEsol Fermi sheets at 295 K, with their orbits in a magnetic field, in our DFT code (20 atoms): 48 s on 16 vCPUs (AMD EPYC).", "LAK Fermi sheets at 295 K, with their orbits in a magnetic field, in our DFT code, in which at least one calculation stopped for want of memory: 1,025 s on 16 vCPUs (Intel Xeon).", "LAK Fermi sheets at 295 K, with their orbits in a magnetic field, in our DFT code (20 atoms): 54 s on 16 vCPUs (AMD EPYC).", "HSE06 Fermi sheets at 295 K, with their orbits in a magnetic field, in our DFT code, in which at least one calculation stopped for want of memory: 125 s on 16 vCPUs (AMD EPYC).", "HSE06 Fermi sheets at 295 K, with their orbits in a magnetic field, in our DFT code (20 atoms): 156 s on 16 vCPUs (Intel Xeon).", "r²SCAN with spin–orbit coupling Fermi sheets at 295 K, with their orbits in a magnetic field, in our DFT code, in which at least one calculation stopped for want of memory: 250 s on 16 vCPUs (AMD EPYC).", "r²SCAN with spin–orbit coupling Fermi sheets at 295 K, with their orbits in a magnetic field, in our DFT code (20 atoms): 245 s on 16 vCPUs (Intel Xeon).", "r²SCAN Fermi sheets at 295 K, for the sum over their triangles, in our DFT code (20 atoms): 421 s on 16 vCPUs (Intel Xeon).", "PBEsol Fermi sheets at 295 K, for the sum over their triangles, in our DFT code (20 atoms): 87 s on 16 vCPUs (Intel Xeon).", "LAK Fermi sheets at 295 K, for the sum over their triangles, in our DFT code (20 atoms): 111 s on 16 vCPUs (Intel Xeon).", "HSE06 Fermi sheets at 295 K, for the sum over their triangles, in our DFT code (20 atoms): 111 s on 16 vCPUs (AMD EPYC).", "r²SCAN with spin–orbit coupling Fermi sheets at 295 K, for the sum over their triangles, in our DFT code (20 atoms): 203 s on 16 vCPUs (AMD EPYC)."]}